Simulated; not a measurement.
{"fragment": "cyclo[CCH2CH2CHCCH2CHCH]", "formula": "C8H9", "face": "Rh(100)", "about": "Part of a network of reactions for the thermal atomic layer deposition of Rh on itself. The slab was cut from the crystal at rev-vdW-DF2's lattice (a = 3.811 Å), and is 7.6 Å thick, with its lowest 60% of atoms held. In rev-vdW-DF2 its surface energy is 14% above that of the lowest face that was tried, (111). In rev-vdW-DF2's tests of this slab with Cl, CO and an adatom, a finer k-mesh than the energies' moved an energy of adsorption by up to 0.01 eV (0.6%), a wider cell (where the site was the same) by 0.007 eV (0.4%), and more held layers by 0.02 eV (1.1%), where the percentages are of those energies' mean size.", "method": "Plane-wave PAW DFT. rev-vdW-DF2 made the structures and vibrations, from starts that learned potentials proposed, and r²SCAN+rVV10, optB88-vdW and RPBE are single points on those structures. optB88-vdW is close kin to rev-vdW-DF2, so their agreement shows little, and RPBE has no dispersion, so it binds large fragments too weakly. A star marks what is adsorbed. Each fragment is alone in its cell on a clean face, where a film that grows is crowded and rough. Energies are electronic, with no zero-point energy unless they say so. The slab is Rh80, with its lowest 48 atoms held, in a cell of 1.16 nm² by 25 Å, with a dipole correction. Its k-mesh is 2×2 shifted for structures and 3×3 for energies, which are extrapolated from a Gaussian smearing of 0.2 eV. Each energy had a search for lower electronic states. rev-vdW-DF2's also tested for a magnet, and the other methods have spin only where it found one. Free molecules and solids were relaxed in rev-vdW-DF2 too, in cells and meshes of their own, and each method has one cutoff for them and the slab. Atoms count as bonded within 1.22 times the sum of their covalent radii plus 0.1 Å, and hollows of different stacking aren't told apart. Wavenumbers are with the slab held still, so by the reduced mass the stretch of a bond to one of its atoms is too low, by up to about half where that atom is much the lighter.", "search": "The learned potential PET-MAD relaxed 112 starts, which were made by docking it at random sites. It then tried 96 changes to the lowest. Another learned potential relaxed 144 more starts. DFT relaxed 3 of the proposed structures.", "known_errors": ["Against 9 binding energies of H, O and small molecules on Ru, Rh and Ir, derived from measurements, the mean absolute error was 0.33 eV (29% of the mean size) in rev-vdW-DF2, 0.49 (43%) in r²SCAN+rVV10, 0.33 (29%) in optB88-vdW and 0.29 (25%) in RPBE. In rev-vdW-DF2, all of them were too strong. RPBE's error is mostly that of NH₃ and two alkanes, which it binds too weakly or not at all. In rev-vdW-DF2, 7 differences between them of over 0.2 eV (0.61 on average) were 25% off, and 100% had the right sign. So rev-vdW-DF2 missed our pass mark (0.2 eV and 25%, with differences under 50% off and 85% right in sign). Trends between faces are barely tested. No measured case had a halogen, a precursor or a large ligand, or was on Mo or a compound.", "A random 75 early fragments were searched again, about three times as hard and from another seed. In rev-vdW-DF2 that found a state over 0.1 eV lower (3% of a mean formation energy) in 6 of them, by at most 0.8 eV. The larger ones among them had had about 50 to 65 starts on PET-MAD, where later ones have 112."], "first_starts_that_became_something_else_on_PET-MAD": {"cyclo[CCCH2CH2CHCCH2CH]* + H*": 15, "[CH]1[CH][C]2[CH2][CH2][CH][C]2[CH2]1*": 5, "cyclo[CCCH2CH2CCHCHCH2]* + H*": 3, "cyclo[CCH2CCHCCH2CH2CH]* + H*": 3, "others": 4}, "formation_energy_eV": {"reaction": "8 CH4(g) → cyclo[CCH2CH2CHCCH2CHCH]* + 11.5 H2(g)", "rev-vdW-DF2": 6.21, "r²SCAN+rVV10": 6.83, "optB88-vdW": 6.35, "RPBE": 9.35, "range": "3.14 eV, 44% of their mean size (0.62 eV without RPBE)", "signs": "agree"}, "in_rev-vdW-DF2": {"bonded": "C to 2 Rh (×2); C to 1 Rh (×3)", "bonds_to_the_slab_Å": {"C1–Rh(s)": [2.03, 2.1], "C2–Rh(s)": [2.2], "C10–Rh(s)": [2.03, 2.04], "C11–Rh(s)": [2.23], "C13–Rh(s)": [2.1]}, "own_bonds_Å": {"C1–C2": 1.43, "C2–C4": 1.52, "C4–C7": 1.55, "C7–C10": 1.52, "C10–C11": 1.48, "C11–C13": 1.45, "C1–C15": 1.52, "C13–C15": 1.52}, "bader_charge_e": -0.4, "bader_charges_e": {"C1": -0.2, "C2": -0.1, "C4": 0.05, "C7": 0.04, "C10": -0.18, "C11": -0.14, "C13": -0.08, "C15": 0.04}, "work_function_eV": {"clean": 5.37, "with_it": 4.39}, "d_band_centre_of_the_bonded_atoms_when_clean_eV": -1.69, "largest_move_of_a_slab_atom_Å": 0.28, "wavenumbers_cm-1": "87 145 159 177 238 282 326 346 357 405 447 488 521 566 633 704 738 758 795 824 849 863 902 939 967 1004 1005 1070 1115 1127 1164 1172 1200 1225 1248 1284 1291 1330 1338 1386 1405 1432 2771 2806 2842 2854 2884 2920 2941 2991 3009", "poses_and_their_eV_above_it_on_the_structures_mesh": [["C to 2 Rh (×2); C to 1 Rh (×3)", 0.0], ["C to 2 Rh (×2); C to 1 Rh (×4); H to 1 Rh", 0.35]], "structure_Å": "C1 0.00 0.00 1.70; C2 1.16 -0.71 2.13; H3 2.15 -0.23 1.97; C4 1.11 -1.71 3.27; H5 2.11 -1.82 3.72; H6 0.44 -1.33 4.07; C7 0.60 -3.09 2.79; H8 0.10 -3.65 3.59; H9 1.48 -3.69 2.47; C10 -0.33 -2.91 1.60; C11 -1.75 -2.58 1.84; H12 -2.41 -3.41 2.21; C13 -2.21 -1.25 2.17; H14 -3.18 -1.20 2.68; C15 -1.30 -0.07 2.48; H16 -1.09 -0.04 3.58; H17 -1.89 0.85 2.29; Rh(s) 0.31 -1.50 0.27; Rh(s) 0.20 1.22 0.09; Rh(s) 0.17 -4.15 0.07; Rh(s) -2.51 -1.43 0.10"}, "run_times": ["a search for a fragment's poses with the learned potential PET-MAD (97 atoms): 810 s on 16 vCPUs (AMD EPYC).", "relaxations with a learned potential, and not DFT (97 atoms): 28 s on one shared H100.", "rev-vdW-DF2 relaxation of a slab, 4 runs (80 to 97 atoms): 67 to 394 s each on 16 vCPUs (AMD EPYC, Intel Xeon).", "rev-vdW-DF2 single point on a slab, with a search for lower electronic states, 3 runs (80 to 97 atoms): 36 to 509 s each on 16 vCPUs (AMD EPYC).", "r²SCAN+rVV10 single point on a slab, with a search for lower electronic states, 2 runs (80 to 97 atoms): 157 to 239 s each on 16 vCPUs (AMD EPYC).", "optB88-vdW single point on a slab, with a search for lower electronic states, 2 runs (80 to 97 atoms): 82 to 129 s each on 16 vCPUs (Intel Xeon).", "RPBE single point on a slab, with a search for lower electronic states, 2 runs (80 to 97 atoms): 54 to 153 s each on 16 vCPUs (AMD EPYC, Intel Xeon).", "rev-vdW-DF2 force constants of an adsorbate by finite differences in the DFT code, 3 runs (97 atoms): 733 to 1,300 s each on 16 vCPUs (AMD EPYC, Intel Xeon)."]}